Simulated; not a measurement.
{"formula": "V2MoAu", "space_group": "P4/mmm", "property": "relaxed structure and formation energy", "method": {"name": "r²SCAN", "program": "our DFT code", "known_error": "On magnetic metals in our tests, it missed measured formation enthalpies by 0.08 eV per atom and volumes by 2% on average. Its competing phases and elements may have used any of our builds. Put on one zero, their energies agreed within 0.13 meV per atom in nine of ten, but about one magnetic run in fifty ended in another state."}, "notes": ["A learned potential took the relaxation's first steps, and DFT finished it. No distortion of lower symmetry was looked for, except any that an order of spins or orbitals brings, so the crystal may be unstable against one.", "The values with spin–orbit coupling rest on a further run, with no atom moved and the spins started along c. All the others leave it out. In our tests on six compounds, our DFT code and VASP differed by 0.01 eV per atom on average in the coupling's effect on the formation energy.", "The hull is built from a list of measured and predicted phases of these elements, in the same method. Most of those were relaxed by a learned potential and then loosely by DFT, which in a few left the potential's cell as it was.", "In our tests the cohesive energies of 22 transition metals missed by 0.4 eV per atom on average, and a compound carries its elements' errors in proportion.", "The states at the Fermi level are averaged over about 0.1 eV.", "The formation energy is relative to bcc V, bcc Mo and fcc Au.", "Our list of phases has no other structure of this formula, so none was compared.", "r²SCAN can give a metal moments that are too large, or that the real one lacks, and can choose the wrong order."], "values": {"formation_energy_eV_per_atom": -0.071, "energy_above_hull_meV_per_atom": 69, "cohesive_energy_eV_per_atom": 4.67, "band_gap_eV": 0.0, "states_at_fermi_level_per_eV_per_atom": 0.5, "unenhanced_sommerfeld_coefficient_mJ_per_K2_per_mol_of_atoms": 1.17, "density_g_per_cm3": 10.91, "volume_Å3_per_atom": 15.02, "magnetic_order": "antiferromagnetic", "kind_of_order_is_decided_in_this_method": true, "net_moment_μB_per_formula_unit": 0.0, "formation_energy_with_spin_orbit_eV_per_atom": -0.092, "band_gap_with_spin_orbit_eV": 0.0, "states_at_fermi_level_with_spin_orbit_per_eV_per_atom": 0.47, "dimensions_of_bonding": 3, "is_polar": false, "nearest_neighbours_Å": {"V–Mo": 2.62, "V–Au": 2.77}, "neighbours": {"V": "4 Mo at 2.62 Å, 4 Au at 2.77 Å and 6 V (1 at 2.77, 4 at 3.15 and 1 at 3.28 Å)", "Mo": "8 V at 2.62 Å, 2 Au at 3.03 Å and 4 Mo at 3.15 Å", "Au": "8 V at 2.77 Å, 2 Mo at 3.03 Å and 4 Au at 3.15 Å"}, "lowest_mixture_of_other_formulas": [{"formula": "V4Mo5", "space_group": "C2/m", "share_of_atoms": 0.45, "formation_energy_eV_per_atom": -0.135, "structure_is_from": "OQMD"}, {"formula": "V3Au", "space_group": "Pm-3n", "share_of_atoms": 0.28, "formation_energy_eV_per_atom": -0.121, "structure_is_from": "the Materials Project"}, {"formula": "VAu2", "space_group": "Immm", "share_of_atoms": 0.27, "formation_energy_eV_per_atom": -0.168, "structure_is_from": "the Materials Project"}], "energy_above_that_mixture_meV_per_atom": 69}, "structure": {"cell": {"a": 3.149, "c": 6.057}, "sites": [["V", "2g", 0, 0, 0.229], ["Mo", "1c", 0.5, 0.5, 0], ["Au", "1d", 0.5, 0.5, 0.5]], "relaxed_in": "r²SCAN", "before_relaxation": {"source": "a calculated one from the Alexandria database", "space_group": "P4/mmm", "cell": {"a": 3.166, "c": 6.06}, "sites": [["V", "2g", 0, 0, 0.2265], ["Mo", "1c", 0.5, 0.5, 0], ["Au", "1d", 0.5, 0.5, 0.5]]}}, "run_times": {"relaxation_and_ground_state": ["The learned potential PET-OMat, first guess at the structure, which DFT may not use (4 atoms): 8 s on 4 vCPUs (AMD EPYC).", "Our DFT code, r²SCAN single point, 12 runs: from 5 s (4 atoms, 150 k-points, spin-polarised) to 44 s (8 atoms, 726 k-points, spin-polarised) on 4 vCPUs (Intel Xeon), summing to 3.6 min.", "Our DFT code, r²SCAN relaxation, 3 runs (4 atoms): from 13 s (588 k-points, 6 steps) to 33 s (588 k-points, spin-polarised, 5 steps) on 4 vCPUs (Intel Xeon), summing to 61 s.", "Our DFT code, r²SCAN relaxation, 5 runs: from 6 s (4 atoms, 3,584 k-points, 4 steps) to 45 s (4 atoms, 3,584 k-points, spin-polarised, 10 steps) on 16 vCPUs, summing to 2.1 min.", "Our DFT code, r²SCAN single point, 5 runs (8 atoms, 256 k-points, spin-polarised, light settings): 43 s to 2.9 min each on 4 vCPUs (Intel Xeon), summing to 9.1 min.", "Our DFT code, r²SCAN single point with band energies (8 atoms, 726 k-points, bands at 198 k-points, spin-polarised): 20 s on 16 vCPUs (Intel Xeon).", "Our DFT code, r²SCAN single point with density of states (8 atoms, 243 k-points, 1,944-point k-mesh for the density of states, spin-polarised): 23 s on 16 vCPUs (Intel Xeon).", "Our DFT code, r²SCAN+SOC single point with density of states (8 atoms, 243 k-points, 1,944-point k-mesh for the density of states): 42 s on 16 vCPUs (Intel Xeon).", "Together these used 1.9 vCPU-hours."]}}